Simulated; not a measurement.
{"formula": "Na4MgU3N8", "space_group": "R-3m", "property": "relaxed structure and formation energy", "method": {"name": "r²SCAN", "program": "dft", "known_error": "On compounds of Pa to Cm in our tests, with or without rVV10, it missed over 50 measured formation enthalpies by 0.07 to 0.08 eV per atom and 147 volumes by 2.2% on average. Its competing phases and elements may have used any of our builds. Put on one zero, their energies agreed within 0.13 meV per atom in nine of ten, but about one magnetic run in fifty ended in another state."}, "notes": ["A learned potential took the relaxation's first steps, and DFT finished it. No distortion of lower symmetry was looked for, except any that an order of spins or orbitals brings, so the crystal may be unstable against one.", "The values with spin–orbit coupling rest on a further run, with no atom moved. All the others leave it out. With Pa to Cm we haven't tested the coupling's effect on the formation energy against measurement, and it can differ much between functionals and between programs.", "The hull is built from a list of measured and predicted phases of these elements, in the same method. Most of those were relaxed by a learned potential and then loosely by DFT, which in a few left the potential's cell as it was.", "In our tests the cohesive energies of Th to Cm missed by up to 1 eV per atom.", "A label such as Na1 counts that element's sites, in the structure's order.", "The formation energy is relative to bcc Na, hcp Mg, α-U and N₂ molecules.", "Our list of phases has no other structure of this formula, so none was compared.", "In our tests against measurement, r²SCAN bound U₂N₃ too strongly, by 0.12 to 0.15 eV per atom, though it had UN's formation energy right.", "Uranium has no stable isotope, so this crystal is radioactive.", "The gap in r²SCAN is typically 20 to 30% too narrow, by our tests.", "With spin–orbit coupling a gap in r²SCAN is usually too narrow, so it needn't be nearer the real one than the gap without."], "caution": "Some of these results are doubtful; see the notes after them.", "values": {"formation_energy_eV_per_atom": -1.109, "energy_above_hull_meV_per_atom": 0, "cohesive_energy_eV_per_atom": 4.9, "band_gap_eV": 1.47, "density_g_per_cm3": 6.92, "volume_Å3_per_atom": 14.13, "magnetic_order": "none", "formation_energy_with_spin_orbit_eV_per_atom": -1.151, "band_gap_with_spin_orbit_eV": 1.0, "dimensions_of_bonding": 3, "is_polar": false, "nearest_neighbours_Å": {"U–N": 2.17, "Mg–N": 2.35, "Na–N": 2.54}, "neighbours": {"Na1": "6 N at 2.54 Å [NaN₆ octahedron, angles 77 to 103°]", "Na2": "6 N (2 at 2.62 and 4 at 2.70 Å) [NaN₆ octahedron, angles 80 to 100°]", "Mg": "6 N at 2.35 Å [MgN₆ octahedron, angles 78 to 102°]", "U": "6 N (4 at 2.17 and 2 at 2.24 Å), 6 Na at 3.41 Å, 2 Mg at 3.42 Å and 4 U at 3.42 Å [UN₆ octahedron, angles 78 to 102°]", "N1": "3 U at 2.24 Å and 3 Na at 2.62 Å", "N2": "2 U at 2.17 Å, 1 Mg at 2.35 Å and 3 Na (1 at 2.54 and 2 at 2.70 Å)"}, "shortest_distances_of_other_pairs_Å": {"Na–Mg": 3.41, "Na–Na": 3.42}, "lowest_mixture_of_other_formulas": [{"formula": "NaUN2", "space_group": "R-3m", "share_of_atoms": 0.667, "formation_energy_eV_per_atom": -1.274, "structure_is_from": "Alexandria"}, {"formula": "Mg3UN4", "space_group": "I4/mmm", "share_of_atoms": 0.167, "formation_energy_eV_per_atom": -1.314, "structure_is_by_analogy": true}, {"formula": "NaN2", "space_group": "P4/mmm", "share_of_atoms": 0.125, "formation_energy_eV_per_atom": -0.142, "structure_is_from": "OQMD"}, {"formula": "Na", "share_of_atoms": 0.042}], "energy_above_that_mixture_meV_per_atom": -23}, "structure": {"cell": {"a": 6.846, "c": 16.706}, "sites": [["Na", "3a", 0, 0, 0], ["Na", "9e", 0.5, 0, 0], ["Mg", "3b", 0, 0, 0.5], ["U", "9d", 0.5, 0, 0.5], ["N", "6c", 0, 0, 0.2303], ["N", "18h", 0.1546, 0.8454, 0.1054]], "relaxed_in": "r²SCAN", "before_relaxation": {"source": "a calculated one from the Alexandria database", "space_group": "R-3m", "cell": {"a": 6.885, "c": 16.881}, "sites": [["Na", "3a", 0, 0, 0], ["Na", "9e", 0.5, 0, 0], ["Mg", "3b", 0, 0, 0.5], ["U", "9d", 0.5, 0, 0.5], ["N", "6c", 0, 0, 0.2292], ["N", "18h", 0.1543, 0.8457, 0.106]]}}, "notes_on_the_results": {"notes": ["Through its 6 N, Na1 shares edges with 6 Na and 6 U, and corners with 6 Mg. Through its 6 N, Na2 shares edges with 6 Na, 2 Mg and 4 U, and corners with 6 U. Through its 6 N, Mg shares edges with 6 Na and 6 U, and corners with 6 Na. Through its 6 N, U shares edges with 6 Na, 2 Mg and 4 U, and corners with 6 Na.", "The relaxed crystal is itself among the listed phases, one from Alexandria.", "No moments survive from a start with parallel spins.", "Whether the band gap is direct is left open, since the calculated cell is nearly 4 copies of a smaller one, whose bands it folds together."]}, "run_times": {"relaxation_and_ground_state": ["The learned potential PET-OMat, first guess at the structure, which DFT may not use (16 atoms): 8 s on 4 vCPUs (AMD EPYC).", "r²SCAN single point, 3 runs (16 atoms): from 9 s (3×3×3 k-mesh) to 20 s (6×6×6 k-mesh) on 4 vCPUs (Intel Xeon), summing to 48 s.", "r²SCAN relaxation (16 atoms, 50 k-points, 5 steps): 51 s on 4 vCPUs (Intel Xeon).", "r²SCAN single point with band energies, 2 runs (16 atoms, 50 k-points): 15 s (bands at 11 k-points) and 19 s (bands at 33 k-points) on 4 vCPUs (Intel Xeon).", "r²SCAN+SOC single point with band energies, 2 runs (16 atoms, 3×3×3 k-mesh): 7 s (bands at 10 k-points) and 8 s (with a search for the band edges over many further k-points) on 16 vCPUs (Intel Xeon).", "Together these used 13 vCPU-minutes."]}}